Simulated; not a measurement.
{"title": "HF breaking the Ge–Ge back bond of (*Ge)(*GeH)₂GeF, on Ge(110), with one H on each top Ge atom", "sort": "cleavage of a back bond", "process": "chemical etching, by neutral molecules or atoms in a vacuum, with no ions, light or solvent", "equation": "(*Ge)(*GeH)₂GeF + HF(g) → (*GeH)₂GeF₂ + *GeH", "notation": "A star marks an atom that is bound to the rest of the solid, a dot a dangling bond, and (g) one molecule or atom in the gas.", "surface": "Ge(110), with one H on each top Ge atom. On the reacting Ge atom, F took the place of H.", "molecules": ["HF, hydrogen fluoride"], "series": [{"series": "A molecule breaks one of a surface atom's bonds (the proton's relay: none; the surface: Ge(110), with one H on each top Ge atom; the site: 1; the bond: to *Ge (a back bond); the atom's end groups: F; the atom's bonds to the solid: 3)", "what_changes": "the etchant", "here": "HF"}, {"series": "A molecule breaks one of a surface atom's bonds (the etchant: HF; the surface: Ge(110), with one H on each top Ge atom; the site: 1; the bond: to *Ge (a back bond); the atom's end groups: F; the atom's bonds to the solid: 3)", "what_changes": "the proton's relay", "here": "none"}, {"series": "A molecule breaks one of a surface atom's bonds (the etchant: HF; the proton's relay: none; the surface: Ge(110), with one H on each top Ge atom; the site: 1; the atom's end groups: F; the atom's bonds to the solid: 3; the kind of bond: one to the solid)", "what_changes": "the bond", "here": "to *Ge (a back bond)"}, {"series": "A molecule breaks one of a surface atom's bonds (the etchant: HF; the proton's relay: none; the surface: Ge(110), with one H on each top Ge atom; the site: 1; the bond: to *Ge (a back bond); the atom's bonds to the solid: 3)", "what_changes": "the atom's end groups", "here": "F"}, {"series": "A molecule breaks one of a surface atom's bonds (the etchant: HF; the proton's relay: none; the atom's end groups: F; the atom's bonds to the solid: 3; the kind of bond: one to the solid)", "what_changes": "the surface and its site, and where an atom has unlike bonds the one that breaks", "here": "Ge(110), with one H on each top Ge atom; site 1; (*Ge)(*GeH)₂GeF; bond to *Ge (a back bond)"}, {"series": "A molecule breaks one of a surface atom's bonds (the etchant: HF; the proton's relay: none; the surface: Ge(110), with one H on each top Ge atom; the site: 1; the atom's end groups at first: F; the kind of bond: one to the solid; the earlier steps' gas: HF)", "what_changes": "the number of earlier steps on that atom, and where an atom has unlike bonds the one that breaks", "here": "0, (*Ge)(*GeH)₂GeF, bond to *Ge (a back bond)"}, {"series": "A molecule breaks one of a surface atom's bonds (the etchant: HX; the proton's relay: none; the surface: Ge(110), with one H on each top Ge atom; the site: 1; the bond: to *Ge (a back bond); the atom's end groups: X; the atom's bonds to the solid: 3)", "what_changes": "the halogen X", "here": "F"}], "method": {"slab": "The slab was cut from the bulk crystal, with 5 atomic layers and an H-capped back. The lowest layer and its H are held. For this record DFT relaxed all but the 24 held atoms of the slab's 84 (Ge₆₀H₂₃F), in a periodic cell of 12.00 by 11.31 Å at 90° (1.36 nm²) that is 25 Å high. The cell's sides and the held atoms' places were set beforehand, with our DFT code, another plane-wave PAW code.", "dft": "Plane-wave PAW DFT in VASP 6.6.1, with a cutoff of 500 eV, a 2×2 mesh of k-points shifted from Γ by 0.5 and 0.5 of a step, Gaussian smearing of 0.01 eV and a dipole correction. Each gas is one molecule in a box, at the same cutoff. The PAW datasets are VASP's F_GW_new, Ge_GW, Ge_d and H_GW, whose projectors are applied in real space on slabs. Of an element's two, the one with the d shell as valence is for its atoms in the bonds that the search named, those that leave, those bound to N, O or F before the step, and a gas's. Structures were converged on r²SCAN+rVV10's own forces, to 0.03 eV/Å unless a doubt says otherwise, by our optimiser, in which a learned potential only chooses the next point. Each energy is then a single point from a fresh start, with its total moment held at a whole number. Where a closed shell on a slab had orbitals that polarise easily, or a narrow gap, a start with opposed moments was tried too, and a triplet if that won, if the gap was narrow or, in r²SCAN+rVV10, if one atom had filled and empty levels close together. A molecule with a small gap was tried at other total moments. Other methods began from r²SCAN+rVV10's moments, and on a slab kept an open shell's total. The lowest state is given, and that search can miss a lower one. The values in HSE06-D3(BJ), rev-vdW-DF2 and RPBE are such single points on r²SCAN+rVV10's structures, and not those methods' own minima or saddles. RPBE has no dispersion term, so can put a state that dispersion binds, as it does a large adsorbed molecule, far too high. Short launches in RPBE start each run, seed its spins, and print the charges of r²SCAN+rVV10's orbitals, which they then hold still. Their energies and forces, of which VASP can warn, aren't used. HSE06's exact exchange is on VASP's coarser grid (PRECFOCK = Fast), which by an estimate puts about 1% of such cases off by 0.02 to 0.05 eV, or over 10% of a small value.", "search": "Paths were searched with the potential PET-MAD (PET-MAD-S 1.6, learned from r²SCAN without spin), with D3(BJ) added. From 1 choice of reacting atoms it relaxed 98 poses with the bonds half made, tried to climb from 4 of them to saddles, and drove the bonds from 10 other starts, and found 10 paths, repeats included. 5 of the lowest paths were then tried in DFT. The record gives one that runs downhill from the gas if there is one, and otherwise the lowest, preferring those without side reactions. Each saddle has a negative curvature in DFT, and was followed down on both sides. A lower path, or another reaction altogether, may exist. Any barrier between the gas and the path's start wasn't searched for in DFT. Beside those counts, a second search from 23 new starts, with another learned potential, offered DFT two further paths. The lowest product was also sought by a second search, from new starts.", "clusters": "A value “on a cluster” is the slab's in HSE06-D3(BJ), plus the named method's less HSE06-D3(BJ)'s on H16F2Ge7, which is cut from each structure around the reacting atoms, with H on its 13 cut bonds. A gas is its own cluster. Those runs are PySCF's, all-electron and scalar-relativistic (X2C), with density fitting and no counterpoise correction. The functionals are in x2c-TZVPPall with added diffuse functions, and the VV10 and rVV10 terms are evaluated on densities that were converged without them. Whatever the cluster leaves out, such as most of a molecule's binding by dispersion, stays the hybrid's. As a test of the cut, the change from r²SCAN+rVV10 to HSE06-D3(BJ) in the barrier differs by 0.04 eV between cluster and slab, or 2% of that value. In six steps of deposition, ωB97M-V's values on a cluster lay a mean 0.07 eV (6%) from its values on the whole slab in our DFT code, mostly binding more, and 0.19 eV (25%) for one adsorption.", "zero_point_terms": "They are harmonic, from the vibrations of 12 atoms at and around the reacting bonds, with all the others held. DFT's are from central differences of 0.03 Å, which soften the turning of an X–H, so that a free H₂'s or HF's reads up to about 200i cm⁻¹. "}, "known_errors": ["Where 17 saddles from the same search were set against experiments, mostly for small molecules on silicon and metals, r²SCAN+rVV10's energy from the gas was off by 0.38 eV on average (70% of their mean size), and too low in 16. Against seven measured activation energies of eliminations from silanes, halodisilanes and germanes in the gas, r²SCAN+rVV10 with zero-point terms was off by 0.18 eV on average (8%), and missed our mark on the changes between like reactions (0.28 eV off, or about 100% of their mean size). On those molecules ωB97M-V (7%) and CCSD(T) (5%) met our marks. The highest step of one atom's removal didn't predict the measured activation energies of eight whole etches of Si and SiO₂, and missed our mark. Three of those, all by halogens or their atoms, had a stage for which no path to a stable product was found, and the other five were off by 0.8 eV on average (about 80%). These checks, and any counts of repeated searches, are from calculations in our DFT code, another code. The quickest 26 of 28 steps that were searched afresh in both codes had the same sort of outcome, though in one a search found only a part of the path. Their r²SCAN+rVV10 barriers and other energies differed by a mean 0.018 eV (under 2%), and by at most 0.05 eV but for two reaction energies (0.13 and 0.28 eV), whose searches probably found different products. The other 2 weren't compared.", "In a random 44 steps with a whole barrier, a harder search from another seed moved that by a mean 0.04 eV (3%), and lowered no highest saddle by over 0.05 eV, but in two it found only a barrier 0.3 or 0.5 eV (5 or 48%) higher. Of eight with a partial or stray path, it lowered one by 1.05 eV (75% of those barriers' mean). Of 11 with no barrier, it gave a saddle in one. ", "Energies are electronic ones, extrapolated to no smearing, with no zero-point, thermal or entropy terms and no spin–orbit coupling. They hold for this slab and coverage, and the slab's size wasn't varied for this case."], "reacting_bonds": {"mechanism_searched": "The reacting Ge atom gains F, and the Ge atom from which it parts gains H.", "site_and_mechanism": "directly", "bonds_to_form": ["Ge49–F85", "Ge45–H86"], "bonds_to_break": ["F85–H86", "Ge49–Ge45"]}, "outcome": "One saddle was found on the path.", "values": [{"quantity": "barrier", "definition": "The energy of the saddle less that of the path's start.", "eV": {"r²SCAN+rVV10": 1.77, "HSE06-D3(BJ)": 1.9, "rev-vdW-DF2": 1.63, "RPBE": 1.74, "ωB97M-V on a cluster": 1.95}, "agreement": "The slab's 3 methods with dispersion span 0.27 eV, or 15% of r²SCAN+rVV10's value.", "zero_point_term_to_add_eV": {"r²SCAN+rVV10": -0.08}}, {"quantity": "saddle's energy from the gas", "definition": "The energy of the saddle less that of the reactants apart. It's negative where the saddle lies below the gas's level.", "eV": {"r²SCAN+rVV10": 1.33, "HSE06-D3(BJ)": 1.5, "rev-vdW-DF2": 1.24, "RPBE": 1.56, "ωB97M-V on a cluster": 1.57}, "agreement": "The slab's 3 methods with dispersion agree on the sign, and span 0.26 eV, or 20% of r²SCAN+rVV10's value. RPBE, without dispersion, has the same sign as r²SCAN+rVV10.", "zero_point_term_to_add_eV": {"r²SCAN+rVV10": -0.01}}, {"quantity": "reverse barrier", "definition": "The energy of the saddle less that of the path's end.", "eV": {"r²SCAN+rVV10": 1.39, "HSE06-D3(BJ)": 1.37, "rev-vdW-DF2": 1.26, "RPBE": 1.41, "ωB97M-V on a cluster": 1.59}, "agreement": "The slab's 3 methods with dispersion span 0.13 eV, or 9% of r²SCAN+rVV10's value.", "zero_point_term_to_add_eV": {"r²SCAN+rVV10": -0.02}}, {"quantity": "adsorption energy", "definition": "The energy of the path's start less that of the reactants apart. It's negative where the gas binds, before it reacts. Only places near the reacting sites were searched.", "eV": {"r²SCAN+rVV10": -0.43, "HSE06-D3(BJ)": -0.4, "rev-vdW-DF2": -0.39, "RPBE": -0.18, "ωB97M-V on a cluster": -0.38}, "agreement": "The slab's 3 methods with dispersion agree on the sign, and span 0.04 eV, or 9% of r²SCAN+rVV10's value. RPBE, without dispersion, has the same sign as r²SCAN+rVV10.", "zero_point_term_to_add_eV": {"r²SCAN+rVV10": 0.07}}, {"quantity": "reaction energy", "definition": "The energy of the path's end less that of the reactants apart. It's negative where the step releases energy. The product is the minimum in which this path ends, and may not be the lowest.", "eV": {"r²SCAN+rVV10": -0.05, "HSE06-D3(BJ)": 0.13, "rev-vdW-DF2": -0.01, "RPBE": 0.15, "ωB97M-V on a cluster": -0.01}, "agreement": "The slab's 3 methods with dispersion disagree on the sign, and span 0.18 eV. RPBE, without dispersion, has the opposite sign to r²SCAN+rVV10.", "zero_point_term_to_add_eV": {"r²SCAN+rVV10": 0.0}}], "rate_constants": {"about": "log₁₀ of rates in s⁻¹ over one saddle at one site, by harmonic transition-state theory. Each takes its method's energies, and r²SCAN+rVV10's quantum vibrations of the atoms that the zero-point terms cover, with those under 50 cm⁻¹ raised to that. The spread is that of the methods with dispersion. It isn't the whole error, since tunnelling, other paths, anharmonic motion and the other atoms' entropy are left out. None is given where a barrier is too low for the theory, or from a molecule that the method binds by under 3kT. They haven't been checked against measurements, and aren't rates of growth or etching.", "tables": [{"of": "From the gas over the saddle. It's for a free site and an ideal gas at 1 Torr, and holds while adsorbed molecules mostly desorb again. None is given where they would mostly fill the site.", "rates": [{"celsius": 25, "log10_per_second": {"r²SCAN+rVV10": -18.9, "HSE06-D3(BJ)": -21.7, "rev-vdW-DF2": -17.4, "RPBE": -22.8, "ωB97M-V on a cluster": -23.0}, "spread_in_decades": 5.6}, {"celsius": 250, "log10_per_second": {"r²SCAN+rVV10": -9.4, "HSE06-D3(BJ)": -11.0, "rev-vdW-DF2": -8.5, "RPBE": -11.6, "ωB97M-V on a cluster": -11.7}, "spread_in_decades": 3.2}, {"celsius": 600, "log10_per_second": {"r²SCAN+rVV10": -4.3, "HSE06-D3(BJ)": -5.2, "rev-vdW-DF2": -3.8, "RPBE": -5.6, "ωB97M-V on a cluster": -5.7}, "spread_in_decades": 1.9}]}, {"of": "From the path's start over the saddle. The molecule can desorb instead, so this doesn't rank gases by how readily they react.", "rates": [{"celsius": 25, "log10_per_second": {"r²SCAN+rVV10": -15.9, "HSE06-D3(BJ)": -18.1, "rev-vdW-DF2": -13.7, "RPBE": -15.5, "ωB97M-V on a cluster": -19.1}, "spread_in_decades": 5.4}, {"celsius": 250, "log10_per_second": {"r²SCAN+rVV10": -3.7, "HSE06-D3(BJ)": -4.9, "rev-vdW-DF2": -2.4, "RPBE": null, "ωB97M-V on a cluster": -5.5}, "spread_in_decades": 3.1}, {"celsius": 600, "log10_per_second": {"r²SCAN+rVV10": 2.8, "HSE06-D3(BJ)": 2.1, "rev-vdW-DF2": 3.6, "RPBE": null, "ωB97M-V on a cluster": 1.8}, "spread_in_decades": 1.8}]}, {"of": "Backwards from the path's end over the saddle.", "rates": [{"celsius": 25, "log10_per_second": {"r²SCAN+rVV10": -10.4, "HSE06-D3(BJ)": -10.2, "rev-vdW-DF2": -8.3, "RPBE": -10.8, "ωB97M-V on a cluster": -13.8}, "spread_in_decades": 5.5}, {"celsius": 250, "log10_per_second": {"r²SCAN+rVV10": -0.3, "HSE06-D3(BJ)": -0.2, "rev-vdW-DF2": 0.9, "RPBE": -0.6, "ωB97M-V on a cluster": -2.3}, "spread_in_decades": 3.2}, {"celsius": 600, "log10_per_second": {"r²SCAN+rVV10": 5.0, "HSE06-D3(BJ)": 5.1, "rev-vdW-DF2": 5.8, "RPBE": 4.9, "ωB97M-V on a cluster": 3.9}, "spread_in_decades": 1.9}]}]}, "notes": ["A separate search over sites and conformers found no product of this equation alone that lies more than 0.05 eV below this path's."], "states": {"about": "All of these are r²SCAN+rVV10's, unless a key names another method. An atom's number is its place in the cell, and a bonded neighbour is any atom within about 1.3 times the sum of the covalent radii, which at a saddle can be a mere contact. Energies count from the surface before the step, with any arriving gas far away. An imaginary wavenumber is from DFT's curvature along a direction that the optimiser's model gave, so its size is roughly a lower limit. Stiff vibrations are the harmonic ones above 1300 cm⁻¹, of the atoms around the reacting bonds alone. A slab's gap and edges are those of the whole thin slab at its k-points, surface states and underside included, so they aren't the material's own. Those points omit Γ, so they can overstate even the slab's gap, and serve only to compare states. Where a molecule has no bound empty level, its LUMO is a state of its box. The dipole is the whole cell's, and is positive where its positive end is on top. Bader's charges are left out where their basins were doubtful, and on a slab with covalent bonds between like atoms, where their signs can mislead. Hirshfeld's are on another scale, and are usually several times smaller. ", "in_order": [{"state": "the surface before the step", "is": "a minimum", "lengths_Å": {"Ge49–Ge45": 2.43}, "stiff_vibrations_per_cm": [2069, 2075], "bonded_neighbours_Å": {"Ge45": "Ge49 2.43, Ge28 2.44, Ge37 2.45, Ge39 2.45", "Ge49": "F84 1.78, Ge45 2.43, Ge57 2.44, Ge55 2.44"}, "hirshfeld_charges_e": {"Ge45": -0.01, "Ge49": 0.18}, "gap_eV": {"r²SCAN+rVV10": 2.13, "HSE06-D3(BJ)": 2.47}, "band_edges_from_the_vacuum_eV": {"r²SCAN+rVV10": {"highest_filled": -5.18, "lowest_empty": -3.05}, "HSE06-D3(BJ)": {"highest_filled": -5.36, "lowest_empty": -2.88}}, "dipole_e_Å": -0.16}, {"state": "the arriving gas", "is": "a molecule of HF", "lengths_Å": {"F85–H86": 0.92}, "stiff_vibrations_per_cm": [4055], "bonded_neighbours_Å": {"F85": "H86 0.92", "H86": "F85 0.92"}, "hirshfeld_charges_e": {"F85": -0.22, "H86": 0.22}, "homo_lumo_gap_eV": {"r²SCAN+rVV10": 9.72, "HSE06-D3(BJ)": 10.73}}, {"state": "the path's start", "is": "a minimum", "energy_eV": -0.43, "lengths_Å": {"Ge49–F85": 4.33, "Ge45–H86": 4.39, "F85–H86": 0.94, "Ge49–Ge45": 2.44}, "stiff_vibrations_per_cm": [2075, 2078, 3659], "bonded_neighbours_Å": {"Ge45": "Ge49 2.44, Ge37 2.45, Ge39 2.45, Ge28 2.45", "Ge49": "F84 1.81, Ge57 2.43, Ge55 2.44, Ge45 2.44", "F85": "H86 0.94", "H86": "F85 0.94"}, "hirshfeld_charges_e": {"Ge45": -0.01, "Ge49": 0.18, "F85": -0.22, "H86": 0.13}, "gap_eV": {"r²SCAN+rVV10": 2.1, "HSE06-D3(BJ)": 2.45}, "dipole_e_Å": -0.38}, {"state": "the saddle", "is": "a saddle", "energy_eV": 1.33, "lengths_Å": {"Ge49–F85": 2.1, "Ge45–H86": 2.02, "F85–H86": 1.02, "Ge49–Ge45": 3.24}, "angles_deg": {"H86–F85–Ge49": 85, "Ge45–Ge49–F85": 65, "F85–H86–Ge45": 167, "Ge49–Ge45–H86": 43}, "stiff_vibrations_per_cm": [2060, 2061, 2184], "bonded_neighbours_Å": {"Ge45": "Ge28 2.46, Ge37 2.47, Ge39 2.47", "Ge49": "F84 1.76, F85 2.10, Ge57 2.43, Ge55 2.44", "F85": "H86 1.02, Ge49 2.10", "H86": "F85 1.02"}, "hirshfeld_charges_e": {"Ge45": -0.06, "Ge49": 0.3, "F85": -0.1, "H86": 0.08}, "gap_eV": {"r²SCAN+rVV10": 1.8, "HSE06-D3(BJ)": 2.18}, "dipole_e_Å": -0.27}, {"state": "the path's end", "is": "a minimum", "energy_eV": -0.05, "lengths_Å": {"Ge49–F85": 1.76, "Ge45–H86": 1.54, "F85–H86": 2.43, "Ge49–Ge45": 3.94}, "stiff_vibrations_per_cm": [2052, 2069, 2073], "bonded_neighbours_Å": {"Ge45": "H86 1.54, Ge28 2.43, Ge37 2.44, Ge39 2.44", "Ge49": "F84 1.75, F85 1.76, Ge57 2.45, Ge55 2.46", "F85": "Ge49 1.76", "H86": "Ge45 1.54"}, "hirshfeld_charges_e": {"Ge45": 0.05, "Ge49": 0.35, "F85": -0.24, "H86": -0.08}, "gap_eV": {"r²SCAN+rVV10": 2.15, "HSE06-D3(BJ)": 2.49}, "dipole_e_Å": -0.44}]}, "structures": {"about": "Positions in Å of the reacting groups and the atoms that hold them, with the vacuum along +z. The minima and saddles are r²SCAN+rVV10's. The slab is periodic in its plane, so two bonded atoms may be printed a cell apart.", "the path's start": "Ge28 6.00 1.42 11.23; Ge37 3.99 -1.43 13.23; Ge39 8.01 -1.43 13.23; Ge45 6.00 -0.04 13.20; Ge49 6.00 1.48 15.11; Ge55 3.97 2.82 15.22; Ge57 8.03 2.82 15.22; F84 6.00 0.42 16.58; F85 6.00 -1.78 17.97; H86 6.00 -0.97 17.49", "the saddle": "Ge28 6.00 1.40 11.30; Ge37 4.07 -1.39 13.22; Ge39 7.94 -1.39 13.22; Ge45 6.00 0.13 13.40; Ge49 6.00 2.20 15.89; Ge55 3.79 3.00 15.26; Ge57 8.21 3.00 15.26; F84 6.00 2.47 17.64; F85 6.01 0.18 16.43; H86 6.01 0.00 15.42", "the path's end": "Ge28 6.00 1.42 11.19; Ge37 4.00 -1.43 13.24; Ge39 8.00 -1.43 13.24; Ge45 6.00 -0.05 13.13; Ge49 6.00 2.30 16.29; Ge55 3.84 3.00 15.35; Ge57 8.16 3.00 15.35; F84 6.00 3.03 17.89; F85 6.00 0.61 16.75; H86 6.00 0.91 14.33"}, "run_times": ["search for the step's paths with the learned potential PET-MAD and D3(BJ) (86 atoms): 2,145 s on 16 vCPUs (AMD EPYC).", "starts for a second search with the learned potential PET-MAD and D3(BJ) (86 atoms): 227 s on 8 vCPUs (AMD EPYC).", "searches for saddles and their ends with a learned potential, and not DFT (86 atoms): 35 s on one shared H100.", "single points on a second search's paths with the learned potential PET-MAD and D3(BJ) (86 atoms): 56 s on 4 vCPUs (AMD EPYC).", "search for the lowest product with the learned potential PET-MAD and D3(BJ) (86 atoms): 229 s on 16 vCPUs (AMD EPYC).", "first guesses at the step's saddles with the learned potential PET-MAD and D3(BJ) (86 atoms): 283 s on 16 vCPUs (AMD EPYC).", "relaxations with a learned potential, and not DFT (86 atoms): 20 s on one shared H100.", "checks of the proposed structures with the learned potential PET-MAD and D3(BJ) (86 atoms): 12 s on 8 vCPUs (Intel Xeon).", "single points of a molecule or a capped cluster in HSE06-D3(BJ), ωB97M-V, r²SCAN+rVV10, in a triple-zeta basis, in PySCF, 4 runs (23 to 25 atoms): 181 to 329 s each on 16 vCPUs (AMD EPYC).", "single points of a molecule or a capped cluster in HSE06-D3(BJ), ωB97M-V, r²SCAN+rVV10, in a triple-zeta basis, in PySCF (2 atoms): 10 s on 8 vCPUs (AMD EPYC)."]}